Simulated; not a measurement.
{"formula": "ScMnGe", "space_group": "P-62m", "property": "relaxed structure and formation energy", "method": {"name": "r²SCAN", "program": "dft", "known_error": "On magnetic metals in our tests, it missed measured formation enthalpies by 0.08 eV per atom and volumes by 2% on average."}, "notes": ["A learned potential took the relaxation's first steps, and DFT finished it. No distortion of lower symmetry was looked for, except any that an order of spins or orbitals brings, so the crystal may be unstable against one.", "The hull is built from a list of measured and predicted phases of these elements, in the same method. Most of those were relaxed by a learned potential and then loosely by DFT, which in a few left the potential's cell as it was.", "In our tests the cohesive energies of 22 transition metals missed by 0.4 eV per atom on average, and a compound carries its elements' errors in proportion.", "The states at the Fermi level are averaged over about 0.1 eV.", "A label such as Ge1 counts that element's sites, in the structure's order.", "r²SCAN can give a metal moments that are too large, or that the real one lacks, and can choose the wrong order.", "r²SCAN's large moments on Mn made several metals' volumes over 5% too large in our tests."], "caution": "Some of these results are doubtful; see the notes after them.", "structure": {"cell": {"a": 6.726, "c": 3.965}, "sites": [["Sc", "3f", 0.4185, 0, 0], ["Mn", "3g", 0.7582, 0, 0.5], ["Ge", "1a", 0, 0, 0], ["Ge", "2d", "1/3", "2/3", 0.5]], "relaxed_in": "r²SCAN", "before_relaxation": {"source": "a calculated one from the Materials Project", "space_group": "P-62m", "cell": {"a": 6.847, "c": 3.895}, "sites": [["Sc", "3f", 0.4092, 0, 0], ["Mn", "3g", 0.7499, 0, 0.5], ["Ge", "1a", 0, 0, 0], ["Ge", "2d", "1/3", "2/3", 0.5]]}}, "values": {"formation_energy_eV_per_atom": -0.682, "energy_above_hull_meV_per_atom": 0, "cohesive_energy_eV_per_atom": 4.39, "band_gap_eV": 0.0, "states_at_fermi_level_per_eV_per_atom": 0.61, "unenhanced_sommerfeld_coefficient_mJ_per_K2_per_mol_of_atoms": 1.45, "density_g_per_cm3": 5.53, "volume_Å3_per_atom": 17.26, "magnetic_order": "antiferromagnetic", "kind_of_order_is_decided_in_this_method": true, "net_moment_μB_per_formula_unit": 0.0, "dimensions_of_bonding": 3, "is_polar": false, "nearest_neighbours_Å": {"Mn–Ge": 2.56, "Sc–Ge": 2.81}, "neighbours": {"Sc": "5 Ge (1 at 2.81 and 4 at 2.83 Å), 6 Mn (2 at 3.03 and 4 at 3.15 Å) and 4 Sc at 3.49 Å", "Mn": "4 Ge (2 at 2.56 and 2 at 2.61 Å), 2 Mn at 2.82 Å and 6 Sc (2 at 3.03 and 4 at 3.15 Å)", "Ge1": "6 Mn at 2.56 Å and 3 Sc at 2.81 Å", "Ge2": "3 Mn at 2.61 Å and 6 Sc at 2.83 Å"}, "shortest_distances_of_other_pairs_Å": {"Ge–Ge": 3.88}, "lowest_mixture_of_other_formulas": [{"formula": "Sc3Mn2Ge3", "space_group": "Cmcm", "share_of_atoms": 0.889, "formation_energy_eV_per_atom": -0.714, "structure_is_by_analogy": true}, {"formula": "Mn", "share_of_atoms": 0.111}], "energy_above_that_mixture_meV_per_atom": -48}, "notes_on_the_results": {"notes": ["The formation energy is relative to hcp Sc (ferromagnetic in r²SCAN, unlike the real metal; the moments lower it by about 40 meV per atom), antiferromagnetic δ-Mn (lower in r²SCAN than its usual form) and diamond Ge.", "Another structure of this formula, one built by analogy with a form of ScNiGe, in space group Pnma, lies 5 meV per atom below the crystal, which counts as a tie, and has nearly the same volume.", "The relaxed crystal is itself among the listed phases, one from the Materials Project, and the Materials Project or the COD lists a sample in its space group.", "In its magnetic order, a distortion strains the crystal by up to 0.4% and shifts atoms by up to 0.03 Å, which is averaged out in the structure that is given."]}, "run_times": {"relaxation_and_ground_state": ["r²SCAN single point, 6 runs (spin-polarised): from 15 s (9 atoms, 96 k-points) to 3.5 min (18 atoms, 180 k-points, light settings) on 4 vCPUs, summing to 9.7 min.", "r²SCAN single point, 6 runs (18 atoms, spin-polarised): from 14 s (180 k-points, light settings) to 66 s (270 k-points) on 16 vCPUs, summing to 2.9 min.", "r²SCAN single point (18 atoms, 180 k-points, spin-polarised, light settings): 9 s on one H100 GPU.", "r²SCAN relaxation (9 atoms, 360 k-points, spin-polarised, 8 steps): 2.8 min on 4 vCPUs (AMD EPYC 9R45).", "r²SCAN relaxation, 2 runs (18 atoms, spin-polarised): 2.3 min (112 k-points, 7 steps) and 2.7 min (128 k-points, 6 steps) on 16 vCPUs (AMD EPYC).", "r²SCAN relaxation (9 atoms, 360 k-points, spin-polarised, 6 steps): 21 s on one H100 GPU.", "r²SCAN single point with band energies (18 atoms, 270 k-points, bands at 212 k-points, spin-polarised): 2.3 min on 16 vCPUs (AMD EPYC).", "Together these used 3.6 vCPU-hours and 30 s of an H100."]}}